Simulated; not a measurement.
{"formula": "Sr7SiN6", "space_group": "Pbcn", "property": "electric field gradients and quadrupole couplings", "method": {"name": "r²SCAN", "program": "dft", "known_error": "In our tests on 74 crystals, 83 quadrupole couplings of various elements lay typically 10% from the measured ones, and within 25% four times in five, though small ones can be far off."}, "notes": ["The gradients are for atoms at rest. Vzz is the tensor's principal value of largest size. A coupling is the size of eQVzz/h, for the isotope's tabulated quadrupole moment Q (Stone, IAEA, INDC(NDS)-0833, 2021). A site's number counts its element's sites in the structure's order.", "The remaining notes are on the crystal's structure and ground state.", "The gap in r²SCAN is typically 20 to 30% too narrow, by our tests."], "caution": "Some of these results are doubtful; see the notes after them.", "values": {"sites": {"Sr1": {"Vzz_1e21_V_per_m2": -18.7, "asymmetry": 0.15, "isotope": "87Sr", "quadrupole_coupling_size_MHz": 138, "highest_NQR_line_MHz": 23.0}, "Sr2": {"Vzz_1e21_V_per_m2": -7.6, "asymmetry": 0.72, "isotope": "87Sr", "quadrupole_coupling_size_MHz": 56.0, "highest_NQR_line_MHz": 8.93}, "Sr3": {"Vzz_1e21_V_per_m2": 8.48, "asymmetry": 0.45, "isotope": "87Sr", "quadrupole_coupling_size_MHz": 62.5, "highest_NQR_line_MHz": 10.2}, "Sr4": {"Vzz_1e21_V_per_m2": -12.6, "asymmetry": 0.46, "isotope": "87Sr", "quadrupole_coupling_size_MHz": 93.3, "highest_NQR_line_MHz": 15.3}, "Si": {"Vzz_1e21_V_per_m2": -0.33, "asymmetry": 0.76}, "N1": {"Vzz_1e21_V_per_m2": -1.74, "asymmetry": 0.98, "isotope": "14N", "quadrupole_coupling_size_MHz": 0.859, "highest_NQR_line_MHz": 0.855}, "N2": {"Vzz_1e21_V_per_m2": 1.48, "asymmetry": 0.54, "Vzz_axis": "at 23° to its shortest bond (to Si)", "isotope": "14N", "quadrupole_coupling_size_MHz": 0.734, "highest_NQR_line_MHz": 0.649}, "N3": {"Vzz_1e21_V_per_m2": -2.1, "asymmetry": 0.6, "Vzz_axis": "at 46° to its shortest bond (to Sr)", "isotope": "14N", "quadrupole_coupling_size_MHz": 1.04, "highest_NQR_line_MHz": 0.935}}}, "structure": {"cell": {"a": 11.482, "b": 6.543, "c": 13.651}, "sites": [["Sr", "4c", 0, 0.0604, 0.25], ["Sr", "8d", 0.0391, 0.2402, 0.5208], ["Sr", "8d", 0.2055, 0.3871, 0.1271], ["Sr", "8d", 0.2235, 0.3554, 0.875], ["Si", "4c", 0, 0.5723, 0.25], ["N", "8d", 0.0424, 0.4139, 0.351], ["N", "8d", 0.1196, 0.2676, 0.7114], ["N", "8d", 0.1661, 0.0936, 0.0002]], "relaxed_in": "r²SCAN", "starting_structure": "a calculated one from the Materials Project"}, "ground_state": {"method": "r²SCAN", "program": "dft", "energy_above_hull_meV_per_atom": 0, "magnetic_order": "none"}, "notes_on_the_results": {"notes": ["By Löwdin's projections, N1's p orbital along the axis of Vzz holds 1.50 electrons, and the two across it 1.42 each on average; N2's p orbital along the axis of Vzz holds 1.39 electrons, and the two across it 1.47 each on average; N3's p orbital along the axis of Vzz holds 1.44 electrons, and the two across it 1.37 each on average. These counts move charge from anions to cations, so they compare only between sites with like neighbours, and to about 0.03 electron. In our tests an imbalance of under 0.2 electron followed the gradient poorly.", "Where the asymmetry is near 1, Vzz's sign and axis say little."]}, "run_times": {"this_property": ["r²SCAN single point with electric field gradients (56 atoms, 54 k-points): 17 s on 16 vCPUs (AMD EPYC).", "r²SCAN single point (56 atoms, 54 k-points): 49 s on 16 vCPUs (Intel Xeon).", "Together these used 18 vCPU-minutes."]}}